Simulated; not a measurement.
{"title": "H₂O breaking the Ge–Ge chain bond of (*Ge)(*GeH)₂GeCl, on Ge(110), with one H on each top Ge atom", "sort": "cleavage of a chain bond", "process": "chemical etching, by neutral molecules or atoms in a vacuum, with no ions, light or solvent", "equation": "(*Ge)(*GeH)₂GeCl + H₂O(g) → (*Ge)(*GeH)GeCl(OH) + *GeH₂", "notation": "A star marks an atom that is bound to the rest of the solid, a dot a dangling bond, and (g) one molecule or atom in the gas.", "surface": "Ge(110), with one H on each top Ge atom. On the reacting Ge atom, Cl took the place of H.", "molecules": ["H₂O, water"], "series": [{"series": "A molecule breaks one of a surface atom's bonds (the proton's relay: none; the surface: Ge(110), with one H on each top Ge atom; the site: 1; the bond: to *GeH (a chain bond); the atom's end groups: Cl; the atom's bonds to the solid: 3)", "what_changes": "the etchant", "here": "H₂O"}, {"series": "A molecule breaks one of a surface atom's bonds (the etchant: H₂O; the proton's relay: none; the surface: Ge(110), with one H on each top Ge atom; the site: 1; the bond: to *GeH (a chain bond); the atom's bonds to the solid: 3)", "what_changes": "the atom's end groups", "here": "Cl"}, {"series": "A molecule breaks one of a surface atom's bonds (the etchant: H₂O; the proton's relay: none; the atom's end groups: Cl; the atom's bonds to the solid: 3; the kind of bond: one to the solid)", "what_changes": "the surface and its site, and where an atom has unlike bonds the one that breaks", "here": "Ge(110), with one H on each top Ge atom; site 1; (*Ge)(*GeH)₂GeCl; bond to *GeH (a chain bond)"}], "method": {"slab": "The slab was cut from the bulk crystal, with 5 atomic layers and an H-capped back. The lowest layer and its H are held. For this record DFT relaxed all but the 24 held atoms of the slab's 84 (Ge₆₀H₂₃Cl), in a periodic cell of 12.00 by 11.31 Å at 90° (1.36 nm²) that is 27.5 Å high. The cell's sides and the held atoms' places were set beforehand, with our DFT code, another plane-wave PAW code.", "dft": "Plane-wave PAW DFT in VASP 6.6.1, with a cutoff of 500 eV, a 2×2 mesh of k-points shifted from Γ by 0.5 and 0.5 of a step, Gaussian smearing of 0.01 eV and a dipole correction. Each gas is one molecule in a box, at the same cutoff. The PAW datasets are VASP's Cl_h, Ge_GW, Ge_d, H_GW and O_GW_new, whose projectors are applied in real space on slabs. Of an element's two, the one with the d shell as valence is for its atoms in the bonds that the search named, those that leave, those bound to N, O or F before the step, and a gas's. Structures were converged on r²SCAN+rVV10's own forces, to 0.045 eV/Å unless a doubt says otherwise, by our optimiser, in which a learned potential only chooses the next point. Each energy is then a single point from a fresh start, with its total moment held at a whole number. Where a closed shell on a slab had orbitals that polarise easily, or a narrow gap, a start with opposed moments was tried too, and a triplet if that won, if the gap was narrow or, in r²SCAN+rVV10, if one atom had filled and empty levels close together. A molecule with a small gap was tried at other total moments. Other methods began from r²SCAN+rVV10's moments, and on a slab kept an open shell's total. The lowest state is given, and that search can miss a lower one. The values in HSE06-D3(BJ), rev-vdW-DF2 and RPBE are such single points on r²SCAN+rVV10's structures, and not those methods' own minima or saddles. RPBE has no dispersion term, so can put a state that dispersion binds, as it does a large adsorbed molecule, far too high. The values on a finer k-mesh are single points on the same structures. Short launches in RPBE start each run, seed its spins, and print the charges of r²SCAN+rVV10's orbitals, which they then hold still. Their energies and forces, of which VASP can warn, aren't used. HSE06's exact exchange is on VASP's coarser grid (PRECFOCK = Fast), which by an estimate puts about 1% of such cases off by 0.02 to 0.05 eV, or over 10% of a small value.", "search": "Paths were searched with the potential PET-MAD (PET-MAD-S 1.6, learned from r²SCAN without spin), with D3(BJ) added. From 2 choices of reacting atoms it relaxed 98 poses with the bonds half made, tried to climb from 4 of them to saddles, and drove the bonds from 10 other starts, and found 6 paths, repeats included. 4 of the lowest paths were then tried in DFT. The record gives one that runs downhill from the gas if there is one, and otherwise the lowest, preferring those without side reactions. Each saddle has a negative curvature in DFT, and was followed down on both sides. A lower path, or another reaction altogether, may exist. Any barrier between the gas and the path's start wasn't searched for in DFT. Beside those counts, a second search from 24 new starts, with another learned potential, offered DFT two further paths. The lowest product was also sought by a second search, from new starts.", "clusters": "A value “on a cluster” is the slab's in HSE06-D3(BJ), plus the named method's less HSE06-D3(BJ)'s on H15ClGe6O, which is cut from each structure around the reacting atoms, with H on its 10 cut bonds. A gas is its own cluster. Those runs are PySCF's, all-electron and scalar-relativistic (X2C), with density fitting and no counterpoise correction. The functionals are in x2c-TZVPPall with added diffuse functions, and the VV10 and rVV10 terms are evaluated on densities that were converged without them. Whatever the cluster leaves out, such as most of a molecule's binding by dispersion, stays the hybrid's. As a test of the cut, the change from r²SCAN+rVV10 to HSE06-D3(BJ) in the barrier differs by 0.00 eV between cluster and slab, or 0% of that value. In six steps of deposition, ωB97M-V's values on a cluster lay a mean 0.07 eV (6%) from its values on the whole slab in our DFT code, mostly binding more, and 0.19 eV (25%) for one adsorption.", "zero_point_terms": "They are harmonic, from the vibrations of 13 atoms at and around the reacting bonds, with all the others held. DFT's are from central differences of 0.03 Å, which soften the turning of an X–H, so that a free H₂'s or HF's reads up to about 200i cm⁻¹. "}, "known_errors": ["Where 17 saddles from the same search were set against experiments, mostly for small molecules on silicon and metals, r²SCAN+rVV10's energy from the gas was off by 0.38 eV on average (70% of their mean size), and too low in 16. Against seven measured activation energies of eliminations from silanes, halodisilanes and germanes in the gas, r²SCAN+rVV10 with zero-point terms was off by 0.18 eV on average (8%), and missed our mark on the changes between like reactions (0.28 eV off, or about 100% of their mean size). On those molecules ωB97M-V (7%) and CCSD(T) (5%) met our marks. The highest step of one atom's removal didn't predict the measured activation energies of eight whole etches of Si and SiO₂, and missed our mark. Three of those, all by halogens or their atoms, had a stage for which no path to a stable product was found, and the other five were off by 0.8 eV on average (about 80%). These checks, and any counts of repeated searches, are from calculations in our DFT code, another code. The quickest 26 of 28 steps that were searched afresh in both codes had the same sort of outcome, though in one a search found only a part of the path. Their r²SCAN+rVV10 barriers and other energies differed by a mean 0.018 eV (under 2%), and by at most 0.05 eV but for two reaction energies (0.13 and 0.28 eV), whose searches probably found different products. The other 2 weren't compared.", "In a random 44 steps with a whole barrier, a harder search from another seed moved that by a mean 0.04 eV (3%), and lowered no highest saddle by over 0.05 eV, but in two it found only a barrier 0.3 or 0.5 eV (5 or 48%) higher. Of eight with a partial or stray path, it lowered one by 1.05 eV (75% of those barriers' mean). Of 11 with no barrier, it gave a saddle in one. ", "Energies are electronic ones, extrapolated to no smearing, with no zero-point, thermal or entropy terms and no spin–orbit coupling. They hold for this slab and coverage, and the slab's size wasn't varied for this case."], "reacting_bonds": {"mechanism_searched": "The reacting Ge atom gains OH, and the Ge atom from which it parts gains H.", "site_and_mechanism": "directly", "bonds_to_form": ["Ge49–O85", "Ge57–H86"], "bonds_to_break": ["O85–H86", "Ge49–Ge57"]}, "outcome": "One saddle was found on the path.", "values": [{"quantity": "barrier"}, {"quantity": "saddle's energy from the gas"}, {"quantity": "reverse barrier"}, {"quantity": "adsorption energy", "definition": "The energy of the path's start less that of the reactants apart. It's negative where the gas binds, before it reacts. Only places near the reacting sites were searched.", "eV": {"r²SCAN+rVV10": -0.24, "HSE06-D3(BJ)": -0.22, "rev-vdW-DF2": -0.23, "RPBE": -0.04, "ωB97M-V on a cluster": -0.22, "r²SCAN+rVV10 on a finer k-mesh": -0.24}, "agreement": "The slab's 3 methods with dispersion agree on the sign, and span 0.02 eV, or 8% of r²SCAN+rVV10's value. RPBE, without dispersion, has the same sign as r²SCAN+rVV10.", "zero_point_term_to_add_eV": {"r²SCAN+rVV10": 0.04}}, {"quantity": "reaction energy", "definition": "The energy of the path's end less that of the reactants apart. It's negative where the step releases energy. The product is the minimum in which this path ends, and may not be the lowest.", "eV": {"r²SCAN+rVV10": 1.2, "HSE06-D3(BJ)": 1.35, "rev-vdW-DF2": 1.25, "RPBE": 1.85, "ωB97M-V on a cluster": 1.18, "r²SCAN+rVV10 on a finer k-mesh": 1.18}, "agreement": "The slab's 3 methods with dispersion agree on the sign, and span 0.15 eV, or 13% of r²SCAN+rVV10's value. RPBE, without dispersion, has the same sign as r²SCAN+rVV10.", "zero_point_term_to_add_eV": {"r²SCAN+rVV10": 0.01}}], "notes": ["A separate search over sites and conformers found no product of this equation alone that lies more than 0.05 eV below this path's."], "states": {"about": "All of these are r²SCAN+rVV10's, unless a key names another method. An atom's number is its place in the cell, and a bonded neighbour is any atom within about 1.3 times the sum of the covalent radii, which at a saddle can be a mere contact. Energies count from the surface before the step, with any arriving gas far away. An imaginary wavenumber is from DFT's curvature along a direction that the optimiser's model gave, so its size is roughly a lower limit. Stiff vibrations are the harmonic ones above 1300 cm⁻¹, of the atoms around the reacting bonds alone. A slab's gap and edges are those of the whole thin slab at its k-points, surface states and underside included, so they aren't the material's own. Those points omit Γ, so they can overstate even the slab's gap, and serve only to compare states. Where a molecule has no bound empty level, its LUMO is a state of its box. The dipole is the whole cell's, and is positive where its positive end is on top. Bader's charges are left out where their basins were doubtful, and on a slab with covalent bonds between like atoms, where their signs can mislead. Hirshfeld's are on another scale, and are usually several times smaller. ", "in_order": [{"state": "the surface before the step", "is": "a minimum", "lengths_Å": {"Ge49–Ge57": 2.43}, "stiff_vibrations_per_cm": [2050, 2053, 2076], "bonded_neighbours_Å": {"Ge49": "Cl84 2.21, Ge57 2.43, Ge55 2.43, Ge45 2.44", "Ge57": "H80 1.54, Ge51 2.43, Ge49 2.43, Ge40 2.44"}, "hirshfeld_charges_e": {"Ge49": 0.1, "Ge57": 0.05}, "gap_eV": {"r²SCAN+rVV10": 2.13, "HSE06-D3(BJ)": 2.47}, "band_edges_from_the_vacuum_eV": {"r²SCAN+rVV10": {"highest_filled": -5.2, "lowest_empty": -3.07}, "HSE06-D3(BJ)": {"highest_filled": -5.37, "lowest_empty": -2.9}}, "dipole_e_Å": -0.18}, {"state": "the arriving gas", "is": "a molecule of H₂O", "lengths_Å": {"O85–H86": 0.96}, "stiff_vibrations_per_cm": [1629, 3778, 3882], "bonded_neighbours_Å": {"O85": "H86 0.96, H87 0.96", "H86": "O85 0.96"}, "hirshfeld_charges_e": {"O85": -0.31, "H86": 0.15}, "homo_lumo_gap_eV": {"r²SCAN+rVV10": 7.19, "HSE06-D3(BJ)": 7.95}}, {"state": "the path's start", "is": "a minimum", "energy_eV": -0.24, "lengths_Å": {"Ge49–O85": 4.23, "Ge57–H86": 4.09, "O85–H86": 0.96, "Ge49–Ge57": 2.44}, "stiff_vibrations_per_cm": [1636, 2047, 2068, 2109, 3690, 3841], "bonded_neighbours_Å": {"Ge49": "Cl84 2.23, Ge55 2.43, Ge57 2.44, Ge45 2.44", "Ge57": "H80 1.54, Ge51 2.43, Ge49 2.44, Ge40 2.45", "O85": "H86 0.96, H87 0.97", "H86": "O85 0.96"}, "hirshfeld_charges_e": {"Ge49": 0.11, "Ge57": 0.06, "O85": -0.3, "H86": 0.15}, "gap_eV": {"r²SCAN+rVV10": 2.11, "HSE06-D3(BJ)": 2.46}, "dipole_e_Å": -0.08}, {"state": "the saddle", "is": "a saddle", "energy_eV": 2.22, "lengths_Å": {"Ge49–O85": 1.93, "Ge57–H86": 1.77, "O85–H86": 1.19, "Ge49–Ge57": 3.5}, "angles_deg": {"H86–O85–Ge49": 96, "Ge57–Ge49–O85": 55, "O85–H86–Ge57": 153, "Ge49–Ge57–H86": 38}, "imaginary_wavenumber_per_cm": 714, "stiff_vibrations_per_cm": [1319, 2028, 2051, 2059, 3652], "bonded_neighbours_Å": {"Ge49": "O85 1.93, Cl84 2.23, Ge55 2.44, Ge45 2.50", "Ge57": "H80 1.55, H86 1.77, Ge40 2.42, Ge51 2.45", "O85": "H87 0.97, H86 1.19, Ge49 1.93", "H86": "O85 1.19, Ge57 1.77"}, "hirshfeld_charges_e": {"Ge49": 0.26, "Ge57": -0.02, "O85": -0.19, "H86": 0.03}, "gap_eV": {"r²SCAN+rVV10": 1.79, "HSE06-D3(BJ)": 2.17}, "dipole_e_Å": 0.03}, {"state": "the path's end", "is": "a minimum", "energy_eV": 1.2, "lengths_Å": {"Ge49–O85": 1.8, "Ge57–H86": 1.53, "O85–H86": 2.55, "Ge49–Ge57": 3.68}, "stiff_vibrations_per_cm": [2053, 2068, 2074, 2092, 3748], "bonded_neighbours_Å": {"Ge49": "O85 1.80, Cl84 2.22, Ge45 2.44, Ge55 2.46", "Ge57": "H86 1.53, H80 1.54, Ge51 2.43, Ge40 2.43", "O85": "H87 0.97, Ge49 1.80", "H86": "Ge57 1.53"}, "hirshfeld_charges_e": {"Ge49": 0.26, "Ge57": 0.11, "O85": -0.28, "H86": -0.07}, "gap_eV": {"r²SCAN+rVV10": 1.99, "HSE06-D3(BJ)": 2.36}, "dipole_e_Å": -0.1}]}, "structures": {"about": "Positions in Å of the reacting groups and the atoms that hold them, with the vacuum along +z. The minima and saddles are r²SCAN+rVV10's. The slab is periodic in its plane, so two bonded atoms may be printed a cell apart.", "the path's start": "Ge40 8.00 4.24 13.23; Ge45 6.00 -0.02 13.22; Ge49 6.00 1.50 15.12; Ge51 10.01 1.41 15.24; Ge55 3.97 2.84 15.20; Ge57 8.04 2.83 15.23; H80 7.98 3.75 16.46; Cl84 5.94 0.22 16.95; O85 8.60 1.55 18.47; H86 8.23 2.01 19.23; H87 7.85 1.04 18.12", "the saddle": "Ge40 8.05 4.25 13.22; Ge45 5.97 -0.12 13.31; Ge49 5.51 1.05 15.47; Ge51 10.00 1.57 15.17; Ge55 3.94 2.91 15.25; Ge57 8.23 3.25 15.42; H80 9.06 4.35 16.12; Cl84 4.43 0.00 17.12; O85 7.02 0.95 16.66; H86 7.42 2.05 16.43; H87 6.67 0.81 17.56", "the path's end": "Ge40 8.05 4.29 13.24; Ge45 5.91 -0.16 13.18; Ge49 5.68 0.98 15.33; Ge51 10.06 1.53 15.26; Ge55 4.10 2.85 15.23; Ge57 8.49 3.36 15.44; H80 9.29 4.49 16.12; Cl84 4.85 0.09 17.18; O85 7.39 0.73 15.85; H86 7.22 3.23 16.30; H87 7.46 0.77 16.81"}, "run_times": ["search for the step's paths with the learned potential PET-MAD and D3(BJ) (87 atoms): 839 s on 16 vCPUs (Intel Xeon).", "starts for a second search with the learned potential PET-MAD and D3(BJ) (87 atoms): 221 s on 8 vCPUs (AMD EPYC).", "searches for saddles and their ends with a learned potential, and not DFT (87 atoms): 39 s on one shared H100.", "single points on a second search's paths with the learned potential PET-MAD and D3(BJ) (87 atoms): 57 s on 4 vCPUs (AMD EPYC).", "search for the lowest product with the learned potential PET-MAD and D3(BJ) (87 atoms): 174 s on 16 vCPUs (AMD EPYC).", "first guesses at the step's saddles with the learned potential PET-MAD and D3(BJ) (87 atoms): 174 s on 16 vCPUs (Intel Xeon).", "relaxations with a learned potential, and not DFT (87 atoms): 47 s on one shared H100.", "checks of the proposed structures with the learned potential PET-MAD and D3(BJ) (87 atoms): 23 s on 8 vCPUs (Intel Xeon).", "single points of a molecule or a capped cluster in HSE06-D3(BJ), ωB97M-V, r²SCAN+rVV10, in a triple-zeta basis, in PySCF, 4 runs (20 to 23 atoms): 159 to 202 s each on 16 vCPUs (AMD EPYC).", "single points of a molecule or a capped cluster in HSE06-D3(BJ), ωB97M-V, r²SCAN+rVV10, in a triple-zeta basis, in PySCF (3 atoms): 12 s on 8 vCPUs (AMD EPYC)."]}